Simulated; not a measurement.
{"formula": "SrYPt2Zn2", "space_group": "P-3m1", "property": "electric field gradients and quadrupole couplings", "method": {"name": "r²SCAN", "program": "dft", "known_error": "These runs use's own PAW data, which differ from the ground state's."}, "notes": ["The gradients are for atoms at rest. Vzz is the tensor's principal value of largest size. A coupling is the size of eQVzz/h, for the isotope's tabulated quadrupole moment Q (Stone, IAEA, INDC(NDS)-0833, 2021).", "Spin–orbit coupling is left out, which can move the gradients at and beside Pt. In our tests it moved some heavy elements' by next to nothing, and Bi's in Bi₂Se₃ by over half.", "We haven't compared a gradient at Pt with measurement, so the known error doesn't cover it."], "caution": "Some of these results are doubtful; see the notes after them.", "structure": {"cell": {"a": 4.39, "c": 7.838}, "sites": [["Sr", "1a", 0, 0, 0], ["Y", "1b", 0, 0, 0.5], ["Pt", "2d", "1/3", "2/3", 0.2905], ["Zn", "2d", "1/3", "2/3", 0.7194]], "relaxed_in": "r²SCAN", "starting_structure": "a calculated one from the Alexandria database"}, "values": {"sites": {"Sr": {"Vzz_1e21_V_per_m2": -5.66, "asymmetry": 0.0, "isotope": "87Sr", "quadrupole_coupling_size_MHz": 41.7, "highest_NQR_line_MHz": 6.95}, "Y": {"Vzz_1e21_V_per_m2": -1.5, "asymmetry": 0.0}, "Pt": {"Vzz_1e21_V_per_m2": 18.9, "asymmetry": 0.0, "Vzz_axis": "along c"}, "Zn": {"Vzz_1e21_V_per_m2": 9.1, "asymmetry": 0.0, "isotope": "67Zn", "quadrupole_coupling_size_MHz": 26.9, "highest_NQR_line_MHz": 8.06}}}, "ground_state": {"method": "r²SCAN", "program": "dft", "energy_above_hull_meV_per_atom": 21, "magnetic_order": "none"}, "notes_on_the_results": {"notes": ["By Löwdin's projections in the DFT code, Pt's d orbitals hold 9.25 electrons, and dxy + dx²−y² − (dxz + dyz)/2 − dz² is −0.05, with z along the axis of Vzz. These counts move charge from anions to cations, so they compare only between sites with like neighbours, and to about 0.03 electron. A positive imbalance makes Vzz more positive, but uneven p orbitals, which aren't counted, often outweigh it.", "The gradient at Pt is what is left of large parts that cancel.", "At Sr, Y and Zn, a coarser mesh of k-points may change the gradient by up to a quarter, or by 0.04 × 10²¹ V/m² where it is small."]}, "run_times": {"this_property": ["r²SCAN single point with electric field gradients (6 atoms, 3,600 k-points): 42 s on 4 vCPUs (Intel Xeon).", "r²SCAN single point with electric field gradients on a coarser k-mesh as a check (6 atoms, 1,800 k-points): 69 s on 4 vCPUs (Intel Xeon).", "r²SCAN single point (6 atoms, 847 k-points): 21 s on 4 vCPUs (AMD EPYC).", "Together these used 8.8 vCPU-minutes."]}}